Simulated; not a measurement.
{"formula": "Rb2MnV2O6Cl2", "space_group": "Iba2", "property": "altermagnetism and spin splitting", "method": {"name": "r²SCAN+U (U = 1.7 eV on Mn and 1 eV on V)", "program": "dft", "known_error": "Its classing of a given order agreed with a second analysis for all 137 antiferromagnets in our tests, so it is as sure as the calculated order and structure."}, "notes": ["The remaining notes are on the crystal's structure and ground state.", "In our tests on oxides of divalent Mn or Ni, the gap in r²SCAN with a U was mostly too narrow, by up to 1.8 eV.", "r²SCAN+U can choose the wrong magnetic order, or give one to a crystal that really has none."], "values": {"is_altermagnet": false, "largest_spin_moment_within_a_sphere_μB": 4.1, "best_other_order_less_best_altermagnet_meV_per_magnetic_atom": -9.8}, "structure": {"cell": {"a": 5.425, "b": 17.695, "c": 10.454}, "sites": [["Rb", "8c", 0.0063, 0.3739, 0], ["Mn", "4a", 0, 0, 0.2271], ["V", "8c", 0.0396, 0.2, 0.763], ["O", "8c", 0.0337, 0.1147, 0.2071], ["O", "8c", 0.0335, 0.1997, 0.9179], ["O", "8c", 0.1599, 0.2746, 0.2088], ["Cl", "4a", 0, 0, 0.4711], ["Cl", "4b", 0, 0.5, 0.2369]], "relaxed_in": "r²SCAN+U (U = 1.7 eV on Mn and 1 eV on V)", "starting_structure": "a calculated one from the Alexandria database"}, "ground_state": {"method": "r²SCAN+U", "program": "dft", "energy_above_hull_meV_per_atom": 16, "magnetic_order": "antiferromagnetic"}, "notes_on_the_results": {"notes": ["In the calculated order, spins are opposed in all of the Mn–Mn pairs at 5.23 Å and in all at 5.43 Å. The real crystal's pattern can be another.", "It isn't an altermagnet, since a translation takes one spin's atoms to the other's, which makes the two spins' bands the same at every k-point. Of the orders that were searched, the best altermagnet lies 9.8 meV per Mn higher. That compares the best order of each sort on the structure and k-points of the search's rougher runs, and so leaves out what each gains by relaxing.", "The remaining notes are on the crystal's structure and ground state.", "Another structure of this formula, one from the Materials Project in space group Cm, lies 7 meV per atom below the crystal."]}}